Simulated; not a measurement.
{"material": "amorphous InGaZnO₄", "defect": "Tl in place of In", "method": "These results are calculated by density functional theory, in the hybrid HSE06 unless a key names another functional. The film is modelled by 6 periodic cells, with no surface, which were chosen from 8 for a low energy and a wide gap. First the learned potential PET-MAD-S 1.6 quenched them from the melt at about 60 K/ps, with springs to keep hot anions from pairing. r²SCAN then aged each by keeping whichever of over 100 local disturbances lowered it, and r²SCAN+rVV10 relaxed it to zero stress. Plain r²SCAN then relaxed its atoms once more. Each site is a random In atom of a cell. The film only relaxes about the defect, and isn't melted or annealed with it, so an impurity that was there during growth may be bonded otherwise. Our plane-wave PAW DFT code relaxed each charge at fixed volume and spin, first in r²SCAN (500 eV) from distorted starts and from the neighbouring charges' structures, and then in HSE06 (450 eV) from the best of those, at the k-point (¼, ¼, ¼), with Γ too for the band edges. Spin–orbit coupling and zero-point motion are left out. Charged cells have Kumagai and Oba's correction, and vertical levels that of Gake et al., both in our own code, with the film's dielectric constants from perturbation theory in r²SCAN, at Γ in one to three of its cells.", "known_error": "In our tests, mostly on vacancies, H and main-group guests in oxides and nitrides, a site's thermodynamic level in HSE06 moved by 0.05 eV in VASP at the same structures (root mean square), by 0.2 in a cell four times as large, and by 0.2 with 60% more starts, which moved a mean of six sites by 0.1. Most hardly moved, and a few by 1 eV or more. Those starts moved HSE06's vertical levels by 0.4 eV, and formation energies in both HSE06 and r²SCAN by 0.2, apart from two sites in Si₃N₄. Where we compared them, HSE06's gaps of such cells lay from about 1.5 eV under measured ones (SiO₂ and AlN) to about 1 over (Nb₂O₅), so whether a level near an edge is in a real film's gap isn't settled.", "check_against_measurements": "In HSE06, eleven vertical levels in amorphous oxides were 0.9 eV from measured absorption, photoemission and detrapping energies (root mean square), which misses our bar of 0.6, though an absorption also has the attraction that these leave out. The error in a change was 1.2 eV, against 2.1 for predicting none. HSE06's thermodynamic levels in two silicate glasses failed against redox potentials in melts: under 80% of pairs were in order, and changes were worse than predicting none. A melt compensates each charge and these cells don't, and the errors follow the defect's charge, by about 1 eV for each unit.", "definitions": "A level is the Fermi level at which two relaxed charges are equal in energy, whatever barrier lies between them. A vertical level keeps the atoms of its first charge, and has no attraction between electron and hole. Each method's edges are its own highest filled and lowest empty levels of the same cell with nothing added. They can be tail states, and they and the film's own traps can lie on the miscoordinated atoms that a fast quench leaves. U is the level at which a charge gains an electron less that at which it loses one. It is given only at sites where every carrier is on or beside the defect, and the spin on the Tl changes in both steps with no bond between anions made or broken, so its mean needn't be the difference of the mean levels. A carrier counts as spread if under about half of it lies in a sphere of 15 atoms' volume. So small a cell can't hold a shallow, hydrogen-like state. A state with no unpaired electron is spin-restricted. Each method has its own state of each charge, which is the lowest that it found, except that one with a spread carrier has to be 0.7 eV lower to count, and one with a carrier trapped elsewhere 0.5 eV. Charges that weren't tried can be lower, as the film itself can trap further carriers. A bond is any contact within 0.45 Å of the covalent radii's sum that no third atom bridges at over 80°. Formation energies have the Fermi level at the method's own valence edge, and exchange atoms with hcp Tl and tetragonal In. They leave out what the glass itself gained, where undoing the defect shows a gain. If the Tl held all the change, its formal valence would be the charge plus 3. An atom's spin or share is that in its Voronoi cell.", "charges_tried": ["+1", "0", "−1", "−2"], "site": "6 of 6", "place_angstrom": [2.65, 11.22, 1.82], "bonds_of_the_In_that_was_there_in_r2scan": "O at 2.10, O at 2.14, O at 2.14, O at 2.17, O at 2.19 Å", "the_host_cells_atoms_by_number_of_bonds_in_r2scan": {"Ga": {"4": 10, "5": 4, "6": 1}, "In": {"5": 8, "6": 7}, "O": {"3": 29, "4": 31}, "Zn": {"3": 1, "4": 10, "5": 4}}, "structure_before_relaxing_made_from_the_r2scan_host": {"lattice_angstrom": [[10.852, 0.009, 0.116], [0.005, 11.096, 0.023], [0.115, 0.02, 10.898]], "positions_angstrom": {"Ga1": [1.98, 8.16, 0.97], "Ga2": [5.51, 4.21, 3.62], "Ga3": [10.78, 1.68, 2.45], "Ga4": [3.16, 4.22, 8.77], "Ga5": [2.85, 0.72, 4.8], "Ga6": [7.01, 8.14, 6.9], "Ga7": [9.15, 3.21, 10.74], "Ga8": [-0.01, 5.17, 2.72], "Ga9": [3.76, 7.09, 9.47], "Ga10": [5.55, 5.18, 7.57], "Ga11": [4.86, 7.73, 2.02], "Ga12": [4.9, 6.99, 5.09], "Ga13": [1.64, 10.48, 9.37], "Ga14": [3.97, 1.52, 7.95], "Ga15": [0.06, 2.41, 5.04], "In16": [0.74, 5.44, 10.12], "In17": [9.33, 0.13, 10.84], "In18": [3.83, 9.48, 6.91], "In19": [6.89, 8.58, 10.39], "In20": [1.81, 6.89, 6.87], "In21": [9.7, 8.4, 8.48], "In22": [9.42, 7.43, 0.89], "In23": [0.25, 2.29, 8.01], "In24": [10.63, 9.72, 3.07], "In25": [7.03, 9.74, 2.78], "In26": [8.84, 0.07, 5.67], "In27": [7.78, 1.88, 2.81], "In28": [6.36, 1.34, 10.68], "In29": [6.59, 5.05, 0.94], "O30": [7.24, 0.03, 4.24], "O31": [2.4, 2.44, 8.46], "O32": [6.36, 2.83, 1.26], "O33": [9.89, 6.07, 4.13], "O34": [5.69, 9.21, 1.35], "O35": [6.45, 10.56, 9.72], "O36": [4.61, 5.48, 9.2], "O37": [4.25, 0.77, 0.54], "O38": [7.52, 0.29, 1.38], "O39": [4.84, 8.38, 10.06], "O40": [3.23, 7.75, 5.34], "O41": [2.32, 6.85, 10.66], "O42": [8.4, 1.73, 9.76], "O43": [2.53, 4.11, 10.57], "O44": [-0.14, 0.96, 6.41], "O45": [4.26, 1.05, 6.19], "O46": [8.71, 8.5, 2.8], "O47": [10.74, 3.49, 9.83], "O48": [7.59, 7.55, 8.59], "O49": [2.96, 8.03, 8.11], "O50": [9.97, 6.67, 9.68], "O51": [7.92, 4.44, 10.33], "O52": [2.38, 10.36, 5.8], "O53": [7.41, 1.24, 6.77], "O54": [4.79, 6.08, 1.21], "O55": [9.07, 9.21, 10.45], "O56": [1.63, 5.49, 5.31], "O57": [1.62, 2.02, 1.53], "O58": [10.26, 9.62, 5.09], "O59": [10.41, 0.04, 1.59], "O60": [4.02, 0.57, 3.37], "O61": [1.85, 5.41, 2.53], "O62": [0.33, 8.14, 1.71], "O63": [2.05, 2.44, 4.96], "O64": [2.31, 9.88, 11.06], "O65": [9.35, 2.55, 1.52], "O66": [4.03, 3.65, 2.54], "O67": [5.84, 9.59, 6.77], "O68": [3.09, 8.12, 2.42], "O69": [3.36, 10.88, 8.65], "O70": [6.24, 2.58, 4.07], "O71": [5.53, 6.85, 6.8], "O72": [7.85, 7.39, 5.49], "O73": [10.42, 3.55, 6.54], "O74": [10.58, 7.14, 6.85], "O75": [5.79, 7.75, 3.66], "O76": [4.19, 3.95, 7.16], "O77": [1.3, 11.23, 3.43], "O78": [8.48, 9.68, 7.24], "O79": [10.24, 5.44, 1.14], "O80": [9.61, 1.44, 4.08], "O81": [7.25, 4.56, 7.67], "O82": [7.41, 6.98, 0.69], "O83": [0.5, 0.83, 9.68], "O84": [4.46, 5.23, 4.71], "O85": [0.61, 9.52, 8.22], "O86": [7.01, 5.08, 3.0], "O87": [1.76, 5.32, 8.25], "O88": [5.48, 2.07, 8.86], "O89": [0.21, 3.41, 3.37], "Zn90": [6.93, 10.81, 7.91], "Zn91": [4.45, 10.25, 10.31], "Zn92": [3.23, 5.01, 1.14], "Zn93": [7.74, 6.73, 3.68], "Zn94": [10.51, 5.32, 5.87], "Zn95": [1.59, 2.38, 10.54], "Zn96": [7.19, 2.69, 8.01], "Zn97": [9.67, 7.8, 5.23], "Zn98": [2.2, 3.36, 3.05], "Zn99": [2.99, 4.13, 5.66], "Zn100": [5.96, 1.13, 5.34], "Zn101": [0.63, 10.22, 6.4], "Zn102": [4.82, 1.91, 2.2], "Zn103": [8.26, 5.74, 8.96], "Zn104": [2.43, 6.71, 3.83], "Tl105": [2.65, 11.22, 1.82]}}, "gap_in_hse06_ev": 2.77, "gap_in_r2scan_ev": 1.54, "levels": [{"charges": "+1/0", "above_valence_edge_in_hse06_ev": 0.68, "below_conduction_edge_in_hse06_ev": 2.08, "above_valence_edge_in_r2scan_ev": -0.16, "notes_on_hse06": ["Here the spin changes on the atoms beside the Tl, and hardly on the Tl itself."]}, {"charges": "0/−1", "above_valence_edge_in_hse06_ev": 2.69, "below_conduction_edge_in_hse06_ev": 0.08, "above_valence_edge_in_r2scan_ev": 1.55}, {"charges": "−1/−2", "above_valence_edge_in_hse06_ev": 1.82, "below_conduction_edge_in_hse06_ev": 0.95, "above_valence_edge_in_r2scan_ev": 0.97}, {"charges": "0/−2", "above_valence_edge_in_hse06_ev": 2.26, "below_conduction_edge_in_hse06_ev": 0.51, "above_valence_edge_in_r2scan_ev": 1.26}], "vertical_levels": [{"from_charge": "+1", "to_charge": "0", "above_valence_edge_in_hse06_ev": 2.38, "below_conduction_edge_in_hse06_ev": 0.39}, {"from_charge": "−1", "to_charge": "0", "above_valence_edge_in_hse06_ev": 0.84, "below_conduction_edge_in_hse06_ev": 1.92}, {"from_charge": "−1", "to_charge": "−2", "above_valence_edge_in_hse06_ev": 2.87, "below_conduction_edge_in_hse06_ev": -0.1, "notes_on_hse06": ["Here it lies within the conduction band."]}, {"from_charge": "−2", "to_charge": "−1", "above_valence_edge_in_hse06_ev": 0.72, "below_conduction_edge_in_hse06_ev": 2.05}], "u_by_charge_in_hse06_ev": {"−1": -0.88}, "gained_by_the_glass_itself_in_hse06_ev": 0.32, "gained_by_the_glass_itself_in_r2scan_ev": 0.27, "states_in_hse06": [{"charge": "+1", "unpaired_electrons": 1, "carriers": "on or beside the defect", "lowest_of_the_charges_tried_at_fermi_levels": "below 0.68 eV", "formation_energy_in_r2scan_ev": 2.77, "correction_included_in_hse06_ev": 0.16, "bonds_of_the_added_Tl": "O at 2.15, O at 2.21, O at 2.22, O at 2.29, O at 2.33, O at 2.52 Å", "atoms_with_most_spin": [{"atom": "O77", "spin": 0.91, "from_the_added_atom_angstrom": 2.2, "bonds": "In at 2.21, Tl at 2.21 Å"}], "other_minima": [{"uncorrected_energy_over_this_in_hse06_ev": -0.24, "unpaired_electrons": 1, "carriers": "some trapped elsewhere in the film"}, {"uncorrected_energy_over_this_in_hse06_ev": 0.12, "unpaired_electrons": 1}, {"uncorrected_energy_over_this_in_hse06_ev": 0.3, "unpaired_electrons": 1}], "unpaired_electrons_tried_in_either_method": [1], "starts": {"HSE06": 4, "r²SCAN": 22}, "largest_force_ev_per_angstrom": 0.019, "relaxed_positions_of_atoms_that_moved_over_0.15_angstrom": {"Ga3": [10.64, 1.86, 2.45], "Ga5": [3.13, 0.94, 4.9], "In24": [10.54, 9.67, 2.94], "In27": [7.61, 1.88, 2.74], "O34": [5.48, 9.37, 1.56], "O39": [4.84, 8.32, 10.23], "O45": [4.4, 1.17, 6.24], "O52": [2.49, 10.46, 5.58], "O57": [1.52, 2.05, 1.73], "O59": [10.32, 0.16, 1.68], "O60": [4.24, 0.78, 3.44], "O62": [0.26, 8.15, 1.55], "O64": [2.36, 9.75, 10.87], "O65": [9.19, 2.67, 1.59], "O69": [3.34, 10.87, 8.5], "O70": [6.4, 2.73, 4.17], "O77": [1.58, 10.73, 3.19], "O80": [9.79, 1.42, 4.12], "O82": [7.3, 7.09, 0.71], "O85": [0.67, 9.5, 8.08], "O89": [0.13, 3.55, 3.47], "Zn91": [4.37, 10.2, 10.09], "Zn95": [1.63, 2.25, 10.72], "Zn100": [6.09, 1.24, 5.34], "Zn101": [0.74, 10.3, 6.29], "Zn102": [4.46, 2.05, 1.87], "Tl105": [3.47, 10.42, 2.07]}}, {"charge": "0", "unpaired_electrons": 0, "lowest_of_the_charges_tried_at_fermi_levels": "above 0.68 eV and below 2.26 eV", "formation_energy_in_r2scan_ev": 2.62, "bonds_of_the_added_Tl": "O at 2.11, O at 2.15, O at 2.31, O at 2.35, O at 2.40, O at 2.40 Å", "other_minima": [{"uncorrected_energy_over_this_in_hse06_ev": 0.15, "unpaired_electrons": 0}, {"uncorrected_energy_over_this_in_hse06_ev": 0.36, "unpaired_electrons": 0}], "unpaired_electrons_tried_in_either_method": [0], "starts": {"HSE06": 3, "r²SCAN": 15}, "largest_force_ev_per_angstrom": 0.019, "relaxed_positions_of_atoms_that_moved_over_0.15_angstrom": {"Ga1": [1.79, 8.32, 0.72], "Ga2": [5.59, 4.03, 3.62], "Ga3": [10.97, 1.83, 2.48], "Ga5": [3.13, 0.92, 4.94], "Ga6": [7.06, 8.17, 6.71], "Ga7": [9.05, 2.98, 10.76], "Ga8": [0.09, 5.43, 2.93], "Ga9": [3.78, 7.13, 9.62], "Ga11": [4.76, 8.06, 1.76], "Ga12": [4.8, 6.85, 4.92], "Ga13": [1.58, 10.39, 9.08], "In16": [0.67, 5.27, 10.2], "In17": [9.56, -0.04, 10.94], "In18": [3.84, 9.37, 6.72], "In20": [1.71, 6.95, 7.06], "In22": [9.37, 7.34, 0.69], "In23": [0.3, 2.2, 8.18], "In24": [10.36, 9.41, 2.9], "In25": [7.14, 9.16, 3.26], "In26": [8.99, 0.08, 5.72], "In27": [7.98, 1.36, 2.88], "In28": [6.33, 1.31, 10.44], "In29": [6.43, 5.22, 0.92], "O30": [7.31, -0.16, 4.31], "O31": [2.48, 2.43, 8.63], "O32": [6.61, 1.85, 1.41], "O33": [9.66, 5.55, 4.4], "O34": [6.11, 9.28, 1.44], "O35": [6.21, 10.54, 9.57], "O37": [4.06, 0.9, 0.31], "O38": [8.79, -0.47, 1.98], "O39": [4.76, 8.4, 10.45], "O42": [8.4, 1.44, 9.88], "O44": [0.06, 0.93, 6.46], "O45": [4.44, 1.26, 6.19], "O46": [8.66, 7.87, 2.6], "O47": [10.51, 3.5, 9.79], "O48": [7.53, 7.57, 8.41], "O49": [3.15, 7.98, 8.12], "O51": [7.66, 4.13, 10.54], "O52": [2.51, 10.42, 5.54], "O54": [4.72, 6.29, 1.23], "O55": [8.93, 9.23, 10.22], "O56": [1.59, 5.54, 5.51], "O57": [1.81, 2.08, 1.6], "O59": [11.54, 0.04, 2.75], "O61": [2.0, 5.41, 2.74], "O62": [0.05, 8.76, 0.85], "O64": [2.36, 9.89, 10.67], "O65": [9.51, 2.06, 1.38], "O66": [4.27, 3.59, 2.35], "O68": [2.99, 8.66, 2.08], "O69": [3.3, 10.88, 8.35], "O70": [6.43, 2.46, 4.04], "O71": [5.67, 6.8, 6.53], "O72": [7.85, 7.82, 5.07], "O73": [10.52, 3.44, 6.71], "O75": [5.44, 7.85, 3.55], "O77": [0.37, 7.49, 3.42], "O79": [10.39, 5.54, 1.27], "O80": [9.66, 1.5, 4.22], "O82": [7.43, 6.79, 0.09], "O83": [0.36, 0.57, 9.6], "O84": [4.54, 5.05, 4.7], "O85": [0.72, 9.27, 7.91], "O86": [6.94, 5.02, 2.88], "Zn91": [4.27, 10.28, 10.07], "Zn92": [3.16, 5.23, 1.2], "Zn93": [8.01, 6.31, 3.75], "Zn94": [10.49, 5.22, 6.13], "Zn95": [2.72, 2.23, 10.75], "Zn96": [7.14, 2.79, 7.8], "Zn97": [9.88, 7.67, 5.08], "Zn98": [2.36, 3.43, 3.02], "Zn100": [6.14, 1.08, 5.34], "Zn101": [0.74, 10.19, 6.14], "Zn102": [4.88, 1.75, 2.17], "Zn103": [8.12, 5.75, 9.21], "Zn104": [2.09, 6.97, 4.01], "Tl105": [2.64, 10.94, 1.88]}}, {"charge": "−1", "unpaired_electrons": 1, "carriers": "on or beside the defect", "formation_energy_in_r2scan_ev": 4.17, "correction_included_in_hse06_ev": 0.01, "bonds_of_the_added_Tl": "O at 2.24, O at 2.37, O at 2.48, O at 2.52 Å", "atoms_with_most_spin": [{"atom": "Tl105", "spin": 0.36}, {"atom": "O60", "spin": 0.17, "from_the_added_atom_angstrom": 2.2, "bonds": "Ga at 1.83, Zn at 1.96, Tl at 2.24 Å"}], "other_minima": [{"uncorrected_energy_over_this_in_hse06_ev": 0.11, "unpaired_electrons": 1}], "unpaired_electrons_tried_in_either_method": [1], "starts": {"HSE06": 2, "r²SCAN": 18}, "largest_force_ev_per_angstrom": 0.021, "relaxed_positions_of_atoms_that_moved_over_0.15_angstrom": {"Ga1": [1.87, 8.24, 0.69], "Ga3": [10.67, 1.95, 2.47], "Ga5": [3.18, 0.97, 4.96], "Ga6": [7.05, 8.17, 6.75], "Ga8": [0.08, 5.52, 2.97], "Ga11": [4.78, 7.85, 1.78], "Ga12": [4.77, 6.84, 5.03], "Ga13": [1.62, 10.41, 9.12], "In17": [9.53, 0.07, 10.92], "In18": [3.81, 9.43, 6.75], "In19": [6.89, 8.72, 10.46], "In20": [1.74, 6.91, 7.0], "In22": [9.34, 7.32, 0.7], "In23": [0.32, 2.23, 8.17], "In24": [10.45, 9.36, 2.85], "In25": [6.98, 9.21, 3.35], "In27": [7.7, 1.68, 2.7], "O31": [2.49, 2.38, 8.67], "O33": [9.59, 5.67, 4.4], "O34": [5.98, 9.21, 1.53], "O35": [6.23, 10.54, 9.59], "O37": [3.97, 0.91, 0.36], "O38": [7.63, 0.29, 1.14], "O39": [4.77, 8.37, 10.44], "O43": [2.64, 4.07, 10.68], "O45": [4.47, 1.22, 6.23], "O46": [8.66, 8.21, 2.57], "O48": [7.58, 7.61, 8.44], "O49": [3.15, 7.96, 8.09], "O52": [2.51, 10.46, 5.5], "O55": [8.97, 9.29, 10.27], "O56": [1.56, 5.48, 5.51], "O57": [1.6, 1.98, 1.74], "O58": [10.3, 9.77, 4.9], "O59": [10.47, 0.11, 1.87], "O61": [1.96, 5.49, 2.73], "O62": [0.13, 8.57, 0.87], "O64": [2.4, 9.82, 10.68], "O68": [2.99, 8.31, 2.16], "O69": [3.34, 10.89, 8.38], "O70": [6.4, 2.57, 4.05], "O71": [5.69, 6.77, 6.62], "O72": [7.83, 7.9, 5.08], "O73": [10.45, 3.48, 6.73], "O75": [5.45, 7.73, 3.61], "O77": [0.37, 7.54, 3.53], "O79": [10.38, 5.58, 1.3], "O82": [7.38, 6.84, 0.24], "O83": [0.41, 0.62, 9.6], "O84": [4.56, 5.03, 4.86], "O85": [0.73, 9.35, 7.92], "O86": [6.87, 5.11, 2.91], "O89": [0.24, 3.53, 3.46], "Zn91": [4.3, 10.29, 10.15], "Zn92": [3.15, 5.15, 1.25], "Zn93": [7.91, 6.39, 3.78], "Zn94": [10.46, 5.25, 6.11], "Zn95": [2.49, 2.14, 10.81], "Zn96": [7.35, 2.7, 8.06], "Zn97": [9.86, 7.77, 5.12], "Zn100": [6.18, 1.19, 5.35], "Zn101": [0.75, 10.27, 6.17], "Zn102": [4.62, 1.92, 1.97], "Zn103": [8.13, 5.82, 9.09], "Zn104": [2.23, 7.18, 3.77], "Tl105": [2.5, 10.9, 2.03]}}, {"charge": "−2", "unpaired_electrons": 0, "carriers": "on or beside the defect", "lowest_of_the_charges_tried_at_fermi_levels": "above 2.26 eV", "formation_energy_in_r2scan_ev": 5.14, "correction_included_in_hse06_ev": 0.31, "bonds_of_the_added_Tl": "O at 2.38, In at 3.11 Å", "unpaired_electrons_tried_in_either_method": [0, 2], "starts": {"HSE06": 1, "r²SCAN": 38}, "largest_force_ev_per_angstrom": 0.015, "relaxed_positions_of_atoms_that_moved_over_0.15_angstrom": {"Ga1": [1.9, 8.21, 0.75], "Ga3": [10.69, 1.92, 2.48], "Ga5": [3.25, 1.04, 5.06], "Ga6": [7.07, 8.23, 6.75], "Ga8": [0.0, 5.44, 2.93], "Ga13": [1.64, 10.38, 9.22], "Ga14": [4.08, 1.47, 8.11], "In17": [9.49, 0.02, 10.97], "In22": [9.33, 7.35, 0.69], "In23": [0.37, 2.21, 8.19], "In24": [10.48, 9.37, 2.88], "O31": [2.53, 2.37, 8.64], "O33": [9.51, 5.65, 4.32], "O35": [6.29, 10.58, 9.65], "O37": [4.11, 0.97, 0.33], "O42": [8.47, 1.55, 9.89], "O43": [2.64, 4.03, 10.66], "O44": [0.02, 0.99, 6.47], "O45": [4.52, 1.28, 6.35], "O46": [8.61, 8.34, 2.53], "O48": [7.61, 7.6, 8.42], "O51": [7.83, 4.28, 10.27], "O52": [2.57, 10.52, 5.6], "O55": [8.95, 9.25, 10.29], "O57": [1.6, 1.97, 1.79], "O58": [10.35, 9.79, 4.94], "O59": [10.34, 0.12, 1.9], "O60": [4.26, 0.72, 3.56], "O62": [0.14, 8.56, 0.89], "O64": [2.45, 9.77, 10.74], "O65": [9.24, 2.65, 1.57], "O68": [3.03, 8.08, 2.21], "O69": [3.36, 10.84, 8.46], "O70": [6.48, 2.71, 4.19], "O71": [5.64, 6.89, 6.62], "O72": [7.94, 7.83, 5.21], "O73": [10.51, 3.52, 6.74], "O75": [5.65, 7.82, 3.58], "O77": [0.34, 7.52, 3.52], "O79": [10.33, 5.57, 1.26], "O80": [9.69, 1.54, 4.18], "O82": [7.39, 6.82, 0.24], "O83": [0.45, 0.62, 9.66], "O85": [0.71, 9.4, 7.97], "O86": [6.87, 5.18, 2.88], "O89": [0.21, 3.51, 3.49], "Zn92": [3.15, 5.13, 1.22], "Zn93": [7.82, 6.58, 3.76], "Zn94": [10.39, 5.25, 6.01], "Zn95": [2.54, 2.09, 10.92], "Zn96": [7.15, 2.79, 7.89], "Zn97": [9.88, 7.78, 5.13], "Zn100": [6.13, 1.17, 5.31], "Zn101": [0.78, 10.29, 6.22], "Zn102": [4.59, 1.86, 2.04], "Zn104": [2.17, 7.02, 3.82], "Tl105": [2.44, 10.66, 2.57]}}]}